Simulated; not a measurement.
{"formula": "Ca4Bi6O13", "space_group": "Amm2", "property": "band gap", "method": {"name": "HSE06, without phonons or spin–orbit coupling, but for the values that name the coupling", "program": "dft", "known_error": "In our tests on 150 semiconductors to which it gave 1 to 4 eV, HSE06 missed the measured gap by 0.3 eV on average, and was up to about 1 eV too narrow in ionic ones."}, "notes": ["Whether the gap is direct is left open, since the calculated cell is nearly 2 copies of a smaller one, whose bands it folds together.", "The change that spin–orbit coupling makes to the gap is from HSE06 made self-consistent with it.", "In our tests on 16 gaps under 4 eV, HSE06 with the coupling was 0.2 eV narrower than measured on average, and it can be 1 eV narrower in an ionic crystal."], "structure": {"cell": {"a": 7.229, "b": 17.473, "c": 5.935}, "sites": [["Ca", "8f", 0.2469, 0.2147, 0], ["Bi", "4c", 0.2723, 0, 0.0707], ["Bi", "4d", 0, 0.1118, 0.5495], ["Bi", "4e", 0.5, 0.1136, 0.558], ["O", "2a", 0, 0, 0.168], ["O", "4d", 0, 0.217, 0.7156], ["O", "4e", 0.5, 0.2203, 0.706], ["O", "8f", 0.2433, 0.1536, 0.3559], ["O", "8f", 0.267, 0.0895, 0.8401]], "relaxed_in": "r²SCAN", "starting_structure": "a calculated one from the Materials Project"}, "values": {"band_gap_eV": 2.9, "gap_type": null, "least_direct_gap_eV": null, "band_gap_with_spin_orbit_eV": 2.79}, "measured": ["Measured: band gap 2.82 eV (powder, diffuse reflectance)."], "ground_state": {"method": "r²SCAN", "program": "dft", "energy_above_hull_meV_per_atom": 4, "band_gap_eV": 2.27, "band_gap_with_spin_orbit_eV": 2.15, "magnetic_order": "none"}, "notes_on_the_results": {"notes": ["The remaining notes are on the crystal's structure and ground state.", "The crystal's relaxation began in space group Pm with 23 atoms in the primitive cell, and ended within 0.03 Å of the higher symmetry of space group Amm2."]}, "run_times": {"this_property": ["HSE06 single point with band energies, 2 runs (23 atoms, bands at 2 k-points): 28 s (12 k-points) and 47 s (24 k-points) on 16 vCPUs (AMD EPYC).", "HSE06+SOC single point with band energies (23 atoms, 12 k-points, bands at 2 k-points): 2.1 min on 32 vCPUs (AMD EPYC).", "Together these used 86 vCPU-minutes."]}}